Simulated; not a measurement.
{"formula": "SrMoO4", "space_group": "I4_1/a", "property": "the elastic constants, and the bulk, shear and Young's moduli, in HSE06", "method": {"name": "small strains in HSE06, starting from the crystal as relaxed in HSE06", "program": "dft", "run_in": "HSE06", "as_run": ["The DFT code strained the relaxed crystal in HSE06. Its stresses are corrected for a coarse k-mesh by runs of r²SCAN."], "in_general": "The crystal is relaxed in HSE06, with D3 dispersion if its ground state is in HSE06+D3 or has layers, chains or molecules, and strained slightly along each independent direction, in its magnetic order. Each cell's atoms are relaxed on a coarse k-mesh, and r²SCAN's change of stress on a fine one corrects for that, except in magnetic, correlated or nearly gapless insulators. The moduli are Hill's means at 0 K. The DFT code relaxes the crystal and each strained cell's atoms, and gives the stresses. Our own scripts combine them and fit the constants."}, "notes": ["The DFT code strained the relaxed crystal in HSE06. Its stresses are corrected for a coarse k-mesh by runs of r²SCAN."], "values": {"bulk_modulus_in_HSE06_in_GPa": 68, "shear_modulus_in_HSE06_in_GPa": 34, "Young's_modulus_in_HSE06_in_GPa": 87}, "structure": {"origin_choice": 2, "cell": {"a": 5.421, "c": 12.056}, "sites": [["Sr", "4a", 0, 0.25, 0.125], ["Mo", "4b", 0, 0.25, 0.625], ["O", "16f", 0.1337, 0.0141, 0.7054]], "relaxed_in": "HSE06", "starting_structure": "a measured one from the Crystallography Open Database"}, "notes_on_the_results": {"notes": ["Elastic constants in GPa (atoms relaxed under strains of about 1%, x along a and y in the plane of a and b): C₁₁ = 117, C₁₂ = 53.9, C₁₃ = 43.1, C₃₃ = 101, C₄₄ = 33.7, C₆₆ = 40.9, C₁₆ = −10.9.", "A polycrystal, by Hill's mean: bulk modulus 68.0 GPa, shear modulus 33.9 GPa, Young's modulus 87.1 GPa, Poisson's ratio 0.29.", "Held at the hybrid's lattice and not its own, and with its atoms relaxed, r²SCAN gives a bulk modulus of 70.1 GPa and a shear modulus of 34.7 GPa."]}, "run_times": {"this_calculation": ["r²SCAN relaxation in a fixed cell for the elastic constants, 5 runs (12 atoms, 128 k-points): from 13 s (5 steps) to 41 s (6 steps) on 16 vCPUs, summing to 2.0 min.", "HSE06 relaxation in a fixed cell for the elastic constants, 4 runs (12 atoms, 16 k-points): from 34 s to 77 s (both of those: 3 steps) on 16 vCPUs (Intel Xeon), summing to 4.0 min.", "r²SCAN single point for the elastic constants, 8 runs (12 atoms): from 4 s (16 k-points) to 25 s (128 k-points) on 4 vCPUs (Intel Xeon), summing to 1.8 min.", "Together these used 1.7 vCPU-hours."]}}